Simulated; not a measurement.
{"material": "Co(0001) on PtCoO₂(01−12) (delafossite structure)", "family": "metal films on metallic oxides", "design": {"metal": "Co(0001)", "substrate": "PtCoO2(01-12)"}, "interface": "Co(0001) on PtCoO₂(01−12) (delafossite structure)", "metal_structure": "hcp", "model": "A clean film on a clean face, at 0 K. It is strained to a common cell with at least six of its atoms to a layer, and never to a smaller one or a multiple of that, even where the two lattices match, so it usually meets the face at many different sites. The work of adhesion is the work to part them, or twice the metal's surface energy if that is less. The contact angle follows from it by the Young–Dupré equation.", "method": "r²SCAN+rVV10 with PAW at 450 eV, in the DFT code. The learned potential PET-MAD searched for the face's reconstruction and the film's placing, and DFT relaxed the lowest that it found, with the ceramic's lower half held and the film's outer layers rigid. There is no dipole correction. Each material's crystal and surface energy, and an insulator's band edges, were calculated once beforehand, and aren't among this design's timed runs.", "check_against_measurements": {"summary": "No measurement of wetting was found for these crystals, so the values are unchecked. On insulating oxides and halides, the same method's changes were 0.73 J/m² off, against 0.84 for predicting none.", "properties": {}}, "warnings": ["The pair was screened for reactions by a potential with no spin, which can miss this metal's."], "caution": "Some of these results are doubtful; see the notes after them.", "work_of_adhesion_J_per_m2": 2.73, "work_to_part_J_per_m2": 2.73, "work_to_part_before_sides_relax_J_per_m2": 2.96, "work_to_part_by_PET_MAD_J_per_m2": 2.86, "given_back_as_sides_relax_J_per_m2": {"film": 0.08, "ceramic": 0.15}, "contact_angle_degrees": 86, "metal_surface_energy_J_per_m2": 2.55, "ceramic_surface_energy_mean_of_both_faces_J_per_m2": 1.89, "first_layer_above_highest_ceramic_atom_angstrom": 1.78, "first_layer_to_nearest_ceramic_atom": {"Co–O": {"least_angstrom": 1.9, "mean_angstrom": 2.56, "film_atoms": 13, "film_atoms_near_the_least": 4, "near_means_within_angstrom": 0.35}, "Co–Co": {"least_angstrom": 2.43, "mean_angstrom": 2.99, "film_atoms": 13, "film_atoms_near_the_least": 5, "near_means_within_angstrom": 0.35}, "Co–Pt": {"least_angstrom": 2.57, "mean_angstrom": 3.04, "film_atoms": 13, "film_atoms_near_the_least": 7, "near_means_within_angstrom": 0.35}}, "in_the_top_angstrom_of_a_cell_of_the_bare_face": "1 O, 1 Co and 1 Pt", "area_angstrom2": 69.0, "film_principal_strains": [0.0398, -0.029], "angle_as_laid_between_film_shortest_in_plane_bond_and_face_shortest_repeat_degrees": 11.2, "k_mesh": [4, 3, 1], "crystals": ["PtCoO₂ is indexed in R-3m, with a = 2.811 Å, c = 17.763 Å, as DFT relaxed it. It started from the Materials Project's entry mp-19210, which PET-MAD relaxed first."], "structure_relaxed_by_PET_MAD": {"cell_angstrom": [[2.811, 6.14, 0.0], [-8.434, 6.14, 0.0], [0.0, 0.0, 26.692]], "elements": ["O", "O", "O", "O", "Co", "Co", "Co", "Co", "Pt", "Pt", "Pt", "Pt", "O", "O", "O", "O", "O", "O", "O", "O", "Co", "Co", "Co", "Co", "Pt", "Pt", "Pt", "Pt", "O", "O", "O", "O", "O", "O", "O", "O", "Co", "Co", "Co", "Co", "Pt", "Pt", "Pt", "Pt", "O", "O", "O", "O", "O", "O", "O", "O", "Co", "Co", "Co", "Co", "Pt", "Pt", "Pt", "Pt", "O", "O", "O", "O", "Co", "Co", "Co", "Co", "Co", "Co", "Co", "Co", "Co", "Co", "Co", "Co", "Co", "Co", "Co", "Co", "Co", "Co", "Co", "Co", "Co", "Co", "Co", "Co", "Co", "Co", "Co", "Co", "Co", "Co", "Co", "Co", "Co", "Co", "Co", "Co", "Co", "Co", "Co", "Co", "Co", "Co", "Co", "Co", "Co", "Co", "Co", "Co", "Co", "Co", "Co", "Co"], "positions_angstrom": [[-5.624, 9.327, 5.5], [-2.812, 9.327, 5.5], [-0.001, 3.188, 5.5], [-2.812, 3.188, 5.5], [-4.218, 10.397, 6.016], [-4.218, 4.258, 6.016], [1.405, 4.258, 6.016], [-1.407, 4.258, 6.016], [-5.624, 7.451, 6.072], [-2.812, 7.451, 6.072], [-0.001, 1.312, 6.072], [-0.001, 7.451, 6.072], [-5.623, 11.619, 6.495], [-5.623, 5.479, 6.495], [-0.001, 5.479, 6.495], [-2.812, 5.479, 6.495], [-4.217, 9.992, 7.828], [-4.217, 3.852, 7.828], [1.406, 3.852, 7.828], [-1.406, 3.852, 7.828], [-5.623, 11.143, 8.325], [-5.623, 5.004, 8.325], [0.0, 5.004, 8.325], [-2.811, 5.004, 8.325], [-4.217, 8.072, 8.358], [-1.405, 8.072, 8.358], [-7.028, 8.072, 8.358], [-1.405, 1.933, 8.358], [-4.217, 6.148, 8.867], [-1.406, 6.148, 8.867], [-7.028, 6.148, 8.867], [1.406, 6.148, 8.867], [-5.622, 10.657, 10.164], [-5.626, 4.508, 10.161], [0.001, 4.509, 10.164], [-2.813, 4.499, 10.16], [-7.03, 5.659, 10.698], [-4.221, 5.646, 10.692], [1.407, 5.652, 10.701], [-1.412, 5.636, 10.694], [-5.619, 8.722, 10.667], [-2.807, 8.712, 10.669], [-0.007, 2.578, 10.685], [-2.809, 2.567, 10.684], [-5.62, 6.801, 11.196], [-2.814, 6.784, 11.216], [-0.003, 0.661, 11.222], [-0.006, 6.779, 11.232], [-7.018, 5.166, 12.544], [-4.226, 5.134, 12.537], [1.413, 5.145, 12.542], [-1.432, 5.105, 12.534], [-5.616, 6.292, 13.091], [-2.829, 6.269, 13.093], [0.005, 0.147, 13.126], [-0.031, 6.25, 13.089], [-4.188, 9.377, 13.017], [-4.21, 3.205, 13.02], [1.412, 3.226, 13.034], [-1.43, 3.189, 13.093], [-4.21, 7.441, 13.534], [-1.436, 7.406, 13.524], [-6.993, 7.444, 13.578], [-1.456, 1.225, 13.622], [-3.042, 11.92, 15.419], [-3.779, 14.22, 15.296], [-0.027, 9.211, 15.336], [-0.652, 11.49, 15.359], [-1.34, 13.817, 15.355], [-1.984, 16.22, 15.366], [3.006, 6.209, 15.473], [2.366, 8.739, 15.423], [1.743, 11.032, 15.285], [1.091, 13.383, 15.333], [-2.436, 9.633, 15.324], [4.098, 10.545, 15.354], [0.738, 6.817, 15.318], [-2.011, 10.96, 17.273], [-2.668, 13.356, 17.258], [1.006, 8.166, 17.266], [0.379, 10.524, 17.246], [-0.286, 12.875, 17.244], [-0.944, 15.229, 17.247], [-4.394, 11.424, 17.304], [3.4, 7.694, 17.279], [2.748, 10.074, 17.254], [2.092, 12.407, 17.224], [-1.376, 8.624, 17.234], [-3.326, 15.696, 17.236], [1.639, 5.78, 17.274], [-3.047, 11.957, 19.188], [-3.696, 14.319, 19.188], [-0.019, 9.124, 19.188], [-0.668, 11.485, 19.188], [-1.317, 13.846, 19.188], [-1.966, 16.208, 19.188], [3.008, 6.29, 19.188], [2.36, 8.652, 19.188], [1.711, 11.013, 19.188], [1.062, 13.374, 19.188], [-2.398, 9.596, 19.188], [4.09, 10.541, 19.188], [0.63, 6.762, 19.188], [-2.038, 11.013, 21.192], [-2.686, 13.374, 21.192], [0.99, 8.179, 21.192], [0.341, 10.54, 21.192], [-0.308, 12.902, 21.192], [-0.956, 15.263, 21.192], [-4.416, 11.485, 21.192], [3.369, 7.707, 21.192], [2.72, 10.068, 21.192], [2.071, 12.43, 21.192], [-1.389, 8.651, 21.192], [-3.335, 15.736, 21.192], [1.639, 5.818, 21.192]]}, "structure_relaxed_by_DFT": {"cell_angstrom": [[2.811, 6.14, 0.0], [-8.434, 6.14, 0.0], [0.0, 0.0, 26.692]], "elements": ["O", "O", "O", "O", "Co", "Co", "Co", "Co", "Pt", "Pt", "Pt", "Pt", "O", "O", "O", "O", "O", "O", "O", "O", "Co", "Co", "Co", "Co", "Pt", "Pt", "Pt", "Pt", "O", "O", "O", "O", "O", "O", "O", "O", "Co", "Co", "Co", "Co", "Pt", "Pt", "Pt", "Pt", "O", "O", "O", "O", "O", "O", "O", "O", "Co", "Co", "Co", "Co", "Pt", "Pt", "Pt", "Pt", "O", "O", "O", "O", "Co", "Co", "Co", "Co", "Co", "Co", "Co", "Co", "Co", "Co", "Co", "Co", "Co", "Co", "Co", "Co", "Co", "Co", "Co", "Co", "Co", "Co", "Co", "Co", "Co", "Co", "Co", "Co", "Co", "Co", "Co", "Co", "Co", "Co", "Co", "Co", "Co", "Co", "Co", "Co", "Co", "Co", "Co", "Co", "Co", "Co", "Co", "Co", "Co", "Co", "Co", "Co"], "positions_angstrom": [[-5.624, 9.327, 5.5], [-2.812, 9.327, 5.5], [-0.001, 3.188, 5.5], [-2.812, 3.188, 5.5], [-4.218, 10.397, 6.016], [-4.218, 4.258, 6.016], [1.405, 4.258, 6.016], [-1.407, 4.258, 6.016], [-5.624, 7.451, 6.072], [-2.812, 7.451, 6.072], [-0.001, 1.312, 6.072], [-0.001, 7.451, 6.072], [-5.623, 11.619, 6.495], [-5.623, 5.479, 6.495], [-0.001, 5.479, 6.495], [-2.812, 5.479, 6.495], [-4.217, 9.992, 7.828], [-4.217, 3.852, 7.828], [1.406, 3.852, 7.828], [-1.406, 3.852, 7.828], [-5.623, 11.143, 8.325], [-5.623, 5.004, 8.325], [0.0, 5.004, 8.325], [-2.811, 5.004, 8.325], [-4.217, 8.072, 8.358], [-1.405, 8.072, 8.358], [-7.028, 8.072, 8.358], [-1.405, 1.933, 8.358], [-4.217, 6.148, 8.867], [-1.406, 6.148, 8.867], [-7.028, 6.148, 8.867], [1.406, 6.148, 8.867], [-5.624, 10.648, 10.162], [-5.625, 4.503, 10.16], [-0.002, 4.502, 10.162], [-2.813, 4.498, 10.16], [-7.032, 5.654, 10.7], [-4.222, 5.648, 10.696], [1.405, 5.648, 10.698], [-1.411, 5.64, 10.694], [-5.624, 8.716, 10.674], [-2.81, 8.711, 10.669], [-0.003, 2.57, 10.679], [-2.807, 2.566, 10.676], [-5.626, 6.798, 11.197], [-2.816, 6.787, 11.205], [-0.004, 0.659, 11.21], [-0.004, 6.786, 11.21], [-7.031, 5.148, 12.528], [-4.222, 5.142, 12.525], [1.39, 5.132, 12.523], [-1.429, 5.118, 12.521], [-5.628, 6.273, 13.094], [-2.823, 6.283, 13.088], [-0.019, 0.112, 13.115], [-0.032, 6.256, 13.076], [-4.198, 9.347, 12.998], [-4.212, 3.206, 12.993], [1.395, 3.198, 13.03], [-1.428, 3.189, 13.054], [-4.217, 7.429, 13.511], [-1.425, 7.419, 13.5], [-7.028, 7.412, 13.598], [-1.449, 1.242, 13.616], [-2.993, 11.882, 15.488], [-3.694, 14.229, 15.334], [-0.006, 9.183, 15.335], [-0.634, 11.424, 15.399], [-1.287, 13.787, 15.397], [-1.97, 16.193, 15.396], [3.093, 6.218, 15.525], [2.388, 8.694, 15.454], [1.785, 10.982, 15.312], [1.164, 13.327, 15.371], [-2.406, 9.607, 15.35], [4.134, 10.512, 15.409], [0.78, 6.734, 15.386], [-1.925, 10.909, 17.361], [-2.586, 13.297, 17.342], [1.086, 8.102, 17.34], [0.456, 10.458, 17.304], [-0.205, 12.811, 17.33], [-0.85, 15.159, 17.341], [-4.313, 11.37, 17.39], [3.484, 7.642, 17.366], [2.821, 10.006, 17.337], [2.168, 12.353, 17.319], [-1.285, 8.56, 17.303], [-3.236, 15.641, 17.331], [1.728, 5.737, 17.37], [-3.049, 11.984, 19.376], [-3.698, 14.346, 19.376], [-0.021, 9.151, 19.376], [-0.67, 11.512, 19.376], [-1.319, 13.874, 19.376], [-1.967, 16.235, 19.376], [3.006, 6.317, 19.376], [2.358, 8.678, 19.376], [1.709, 11.04, 19.376], [1.06, 13.401, 19.376], [-2.4, 9.623, 19.376], [4.088, 10.568, 19.376], [0.628, 6.789, 19.376], [-2.039, 11.04, 21.38], [-2.688, 13.401, 21.38], [0.988, 8.206, 21.38], [0.339, 10.568, 21.38], [-0.309, 12.929, 21.38], [-0.958, 15.29, 21.38], [-4.418, 11.512, 21.38], [3.367, 7.734, 21.38], [2.718, 10.095, 21.38], [2.069, 12.457, 21.38], [-1.391, 8.678, 21.38], [-3.337, 15.762, 21.38], [1.637, 5.845, 21.38]]}, "notes_on_the_results": {"known_limit": "There is no Hubbard U, and no spin unless the metal is a magnet, so the oxide's metal ions at the cut face may be poorly described. ", "warnings": ["Some of the ceramic's atoms have moments in the joined cell, so its bare slab was relaxed with spin too, from those moments. That lowered it by 0.07 J/m², with moments that ended at up to 0.06 μB. The work to part allows for this, though only roughly, since the two cells' moments needn't be arranged alike. The ceramic's surface energy doesn't."]}, "run_times": ["search of a film's placings with PET-MAD (116 atoms): 68 s on 16 vCPUs (Intel Xeon).", "r²SCAN+rVV10 relaxation of a slab (116 atoms): 1,961 s on 60 vCPUs (AMD EPYC).", "r²SCAN+rVV10 relaxation of a slab, 5 runs (52 to 64 atoms): 71 to 1,384 s each on 16 vCPUs (AMD EPYC, Intel Xeon)."]}